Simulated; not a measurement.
{"material": "amorphous Ta₅₀Al₅₀", "nominal_atomic_percent": {"Al": 50, "Ta": 50}, "how_its_cells_were_made": "The learned potential PET-MAD-S 1.6 cooled 6 melts of about 100 atoms (starting temperature 2800 to 3100 K) at 31 to 290 K/ps, with its pressure corrected to DFT's, to 45% of their starting temperature, and then to 300 K in a few ps. VASP, in r²SCAN at one k-point, without spin, then relaxed each glass's atoms and volume at 0 K. So fast a quench leaves more disorder than a real glass has, and the composition may really crystallise or unmix.", "cell": "Number 5 of 6. One cell's values scatter about the glass's.", "atoms_in_the_cell": {"Al": 50, "Ta": 50}, "structure": {"method": "A learned potential's quench, relaxed in r²SCAN by VASP.", "cubic_cell_side_angstrom": 11.946, "positions_angstrom": {"Al": [[1.8, 11.89, 1.16], [7.51, 9.88, 4.57], [7.34, 5.07, 6.4], [8.79, 1.33, 2.48], [9.02, 8.04, 3.47], [10.92, 0.7, 4.22], [0.49, 7.51, 7.92], [9.44, 4.14, 9.62], [5.82, 4.76, 3.72], [4.01, 8.13, 11.95], [1.29, 8.84, 4.94], [4.65, 5.33, 10.45], [5.08, 1.95, 3.92], [7.22, 3.01, 9.03], [4.91, 4.77, 0.99], [1.73, 6.37, 6.05], [9.21, 3.73, 1.67], [4.67, 1.24, 8.31], [4.94, 9.47, 3.51], [1.43, 3.97, 4.76], [5.21, 7.81, 9.25], [2.67, 6.17, 1.87], [1.75, 2.45, 0.38], [4.94, 3.99, 8.24], [10.37, 9.13, 7.78], [5.08, 7.16, 2.16], [9.43, 6.22, 11.12], [5.37, 9.11, 6.0], [8.46, 0.22, 4.91], [7.27, 4.5, 11.59], [5.35, 6.67, 6.84], [4.26, 10.64, 1.19], [10.42, 6.06, 1.99], [3.59, 9.9, 9.58], [11.85, 3.0, 8.83], [2.05, 7.6, 10.0], [2.04, 3.63, 7.36], [2.05, 5.05, 11.44], [11.43, 8.58, 2.53], [5.79, 2.72, 6.23], [3.39, 11.09, 6.95], [6.06, 0.39, 0.25], [5.37, 2.54, 10.99], [7.79, 1.33, 7.1], [10.83, 7.42, 5.61], [1.74, 0.94, 8.24], [0.02, 5.62, 9.73], [0.67, 4.24, 1.96], [3.94, 4.52, 5.69], [0.47, 10.9, 3.15]], "Ta": [[0.61, 6.33, 3.67], [5.77, 0.01, 5.74], [8.6, 11.43, 0.31], [7.03, 0.32, 9.72], [11.42, 10.42, 0.4], [6.54, 2.76, 1.76], [3.14, 11.42, 3.88], [11.21, 1.43, 1.38], [6.29, 9.85, 11.01], [8.41, 2.1, 11.54], [3.44, 0.41, 10.76], [4.03, 1.56, 1.48], [3.33, 3.8, 2.99], [6.98, 9.17, 1.83], [7.67, 6.03, 2.05], [11.56, 4.94, 6.54], [9.76, 6.38, 8.08], [9.86, 10.69, 9.93], [10.36, 10.08, 5.21], [0.94, 10.26, 8.97], [10.91, 0.02, 7.52], [9.54, 10.67, 2.69], [6.57, 7.09, 11.63], [3.05, 8.44, 7.3], [9.49, 3.36, 6.88], [3.05, 1.68, 5.7], [7.9, 2.94, 4.5], [0.52, 7.09, 0.45], [9.18, 8.6, 0.38], [8.06, 7.92, 6.57], [2.32, 8.85, 2.28], [10.81, 3.4, 3.9], [8.17, 8.39, 9.46], [3.68, 7.11, 4.52], [5.73, 10.41, 8.27], [6.56, 7.3, 4.32], [1.89, 9.7, 11.57], [11.34, 3.59, 11.51], [0.17, 0.75, 10.6], [11.15, 8.3, 10.29], [6.45, 11.86, 2.88], [8.24, 10.68, 7.3], [0.96, 11.42, 5.87], [7.13, 5.76, 9.04], [1.48, 1.65, 3.36], [0.11, 2.19, 6.16], [9.58, 1.51, 9.19], [2.83, 3.02, 9.87], [3.1, 5.89, 8.29], [9.22, 5.47, 4.56]]}}, "density": {"method": "The volume that VASP's r²SCAN gave after the learned potential's quench.", "known_error": "Against 31 measured amorphous metals it was 3% high on average, and its root-mean-square error in a change was 9%.", "g_per_cm3": 10.1}, "resistivity": {"method": "Calculated by the Kubo–Greenwood formula, in r²SCAN without spin, by our plane-wave PAW DFT code, at 500 eV on a shifted 3×3×3 mesh. The formula's delta function is broadened to a half-width of 0.1 eV at 1/e of its height. The conductivity is averaged over the axes. The structure is VASP's relaxed one, with no thermal motion, so the temperature enters only by the Fermi function. Spin–orbit coupling, localisation beyond the cell, and a real sample's impurities, voids and surfaces are left out.", "known_error": "It narrowly missed our bar on 93 measured amorphous metals with under 40% of Mn, Fe and Co. It was about 10% low on average, and the root-mean-square error of the logarithm was 26% (32% among films), against 53% for one constant. By a split made afterwards, the 71 that are based on transition metals give 21% against 28%, with 83% of clearly different pairs in the right order, where our bar is 85%. All ten that measure over 300 µΩ cm came out at 0.4 to 0.7 of that. Only one of the 93 held nitrogen, and none was a boride or phosphide of an early transition metal.", "cautions": ["Some of these results are doubtful; see the notes after them."], "at_300_k_microohm_cm": 219.0, "at_other_broadenings_microohm_cm": {"0.05 eV": 218.0, "0.2 eV": 202.0, "0.4 eV": 186.0}, "notes_on_the_results": {"cautions": ["In this cell, the program found no broadening at which the conductivity is level at 300 K.", "The ten checked alloys that were calculated at over 200 µΩ cm came out at 0.5 to 1.4 of their measured values, and mostly too low."]}}, "density_of_states": {"method": "Our sums over the same levels, in r²SCAN without spin, by our plane-wave PAW DFT code, each broadened by exp(−x²/s²) with s = 0.15 eV, and counting both spins.", "known_error": "It wasn't checked against measurements. A measured Sommerfeld coefficient is larger than the bare one, by the electrons' coupling to vibrations and spins.", "at_the_fermi_level_per_ev_and_atom": 0.49}, "run_times": ["r²SCAN ground state and Kubo–Greenwood sums in our DFT code (100 atoms): 181 s on 16 vCPUs (AMD EPYC)."]}